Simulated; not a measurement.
{"formula": "Tl2Bi8S13", "space_group": "C2/m", "property": "orbital make-up of the electronic states", "method": {"name": "r²SCAN+rVV10, with Löwdin's projections of the states", "program": "our DFT code", "known_error": "In our tests on 61 crystals, our DFT code and VASP agreed within 0.05 eV on a centre and 1 point on a share nine times in ten, but another choice of orbitals often changes a share by 10 to 60% of itself, and typically moves a centre by 0.1 eV, or by 0.3 for an early metal's d and 0.7 for a metal's p."}, "notes": ["Our DFT code projects the states on free atoms' orbitals, made orthogonal by Löwdin's method, and our own script averages over energy, so counts and shares are approximate.", "A shell's centre is the mean energy of the middle 80% of its filled states, over all its element's atoms, and its marks are the means around their 10% and 90% points. Its count includes its share of the bonds, so a formally empty shell has one too.", "Energies are from the valence-band top, and states are counted down to −17 eV. A shell may have gaps between its marks, so its centre is a mean and needn't be a level. Weight in a distant band can pull a mark far out, and the centre too.", "The shares of the highest filled and the lowest empty state are means over any states that are degenerate with them. Those within 0.3 eV can differ, since a flatter band nearby can outweigh that state.", "The rest of the states lies in shells that aren't named, such as most elements' outer s, or in no orbital, as between the atoms.", "These states are calculated without spin–orbit coupling, which would split Bi 6p and Tl 6p, and could mix or swap the make-up of the band edges.", "The remaining notes are on the crystal's structure and ground state.", "The ground state's two gaps alone don't show whether spin–orbit coupling has inverted the bands.", "Without spin–orbit coupling, the gap in r²SCAN+rVV10 of a compound of Pb, Bi or Po can be far wider than the real one, as it is in PbTe and Bi₂Te₃.", "With spin–orbit coupling a gap in r²SCAN+rVV10 is usually too narrow, unless the bands are inverted, so it needn't be nearer the real one than the gap without."], "structure": {"cell": {"a": 26.193, "b": 4.009, "c": 11.714, "beta": 92.02}, "sites": [["Tl", "4i", 0.4094, 0, 0.4535], ["Bi", "4i", 0.0766, 0, 0.2035], ["Bi", "4i", 0.1883, 0, 0.9522], ["Bi", "4i", 0.2792, 0, 0.6368], ["Bi", "4i", 0.4424, 0, 0.1254], ["S", "2a", 0, 0, 0], ["S", "4i", 0.1098, 0, 0.7709], ["S", "4i", 0.143, 0, 0.3783], ["S", "4i", 0.2541, 0, 0.1409], ["S", "4i", 0.2914, 0, 0.4172], ["S", "4i", 0.3698, 0, 0.9325], ["S", "4i", 0.4798, 0, 0.7033]], "relaxed_in": "r²SCAN+rVV10", "starting_structure": "a guess, made by putting other elements into another crystal's structure, and relaxing or resizing it with learned potentials"}, "values": {"filled_shells": {"Tl 6s": {"electrons_per_atom": 1.9, "centre_eV": -4.14, "lower_mark_eV": -5.4, "upper_mark_eV": -0.8}, "Tl 6p": {"electrons_per_atom": 0.9, "centre_eV": null, "lower_mark_eV": null, "upper_mark_eV": -1.0}, "Bi 6s": {"electrons_per_atom": 2.0, "centre_eV": -10.03, "lower_mark_eV": -13.6, "upper_mark_eV": -3.0}, "Bi 6p": {"electrons_per_atom": 2.2, "centre_eV": null, "lower_mark_eV": null, "upper_mark_eV": -2.0}, "S 3p": {"electrons_per_atom": 4.7, "centre_eV": -2.29, "lower_mark_eV": -5.1, "upper_mark_eV": -0.6}}, "shares_within_0.3_eV_of_the_valence_band_top_percent": {"S 3p": 78, "Bi 6s": 11, "Tl 6s": 6, "Bi 6p": 2, "Tl 6p": 1, "the rest": 2}, "shares_within_0.3_eV_of_the_conduction_band_bottom_percent": {"Bi 6p": 67, "S 3p": 8, "Tl 6p": 1, "Bi 6s": 1, "the rest": 22}, "shares_of_the_highest_filled_state_percent": {"S 3p": 78, "Bi 6s": 11, "Tl 6s": 8, "Bi 6p": 2, "the rest": 2}, "shares_of_the_lowest_empty_state_percent": {"Bi 6p": 70, "S 3p": 3, "Bi 6s": 1, "Tl 6p": 1, "Tl 6s": 1, "the rest": 23}}, "ground_state": {"method": "r²SCAN+rVV10", "program": "our DFT code", "energy_above_hull_meV_per_atom": 3, "magnetic_order": "none"}, "notes_on_the_results": {"notes": ["Part of Tl 6p lies far down, among the s bands, which pull its lower mark down to −13.1 eV, and can pull its centre too, which comes out at −4.54 eV, so neither is given as a value.", "Part of Bi 6p lies far down, among the s bands, which pull its lower mark down to −12.2 eV, and can pull its centre too, which comes out at −4.31 eV, so neither is given as a value."]}, "run_times": {"this_property": ["Our DFT code, r²SCAN+rVV10 single point with density of states (23 atoms, 147 k-points, 980-point k-mesh for the density of states): 4.0 min on 16 vCPUs (Intel Xeon)."]}}